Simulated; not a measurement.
{"formula": "La2UN4", "space_group": "Pbam", "property": "orbital make-up of the electronic states", "method": {"name": "r²SCAN, with Löwdin's projections of the states", "program": "our DFT code", "known_error": "In our tests on 61 crystals, our DFT code and VASP agreed within 0.05 eV on a centre and 1 point on a share nine times in ten, but another choice of orbitals often changes a share by 10 to 60% of itself, and typically moves a centre by 0.1 eV, or by 0.3 for an early metal's d and 0.7 for a metal's p."}, "notes": ["Our DFT code projects the states on free atoms' orbitals, made orthogonal by Löwdin's method, and our own script averages over energy, so counts and shares are approximate.", "A shell's centre is the mean energy of the middle 80% of its filled states, over all its element's atoms, and its marks are the means around their 10% and 90% points. Its count includes its share of the bonds, so a formally empty shell has one too.", "What a shell has below the lowest energy that is counted, as in the 2s bands of N, O and F, is left out, so its count can be short.", "Energies are from the valence-band top, and states are counted down to −12 eV. A shell may have gaps between its marks, so its centre is a mean and needn't be a level. Weight in a distant band can pull a mark far out, and the centre too.", "In reality the 5f states of U are much changed by spin–orbit coupling and by correlation, which are left out, so their figures are only a rough guide.", "The shares of the highest filled and the lowest empty state are means over any states that are degenerate with them. Those within 0.3 eV can differ, since a flatter band nearby can outweigh that state.", "The rest of the states lies in shells that aren't named, such as most elements' outer s, or in no orbital, as between the atoms. Most metals' empty p shells aren't projected on, so their neighbours' counts and shares take in part of that weight.", "The d shells of La and U are wide enough to take in part of the neighbours' states, so their weight in the filled states can be too high.", "The f shell of La is empty in the free atom, so its count is mixed in from other states, and its weight in the filled states depends much on the projection.", "r²SCAN puts the empty f levels of La too low, so their share of the lowest empty states can be too high.", "The remaining notes are on the crystal's structure and ground state.", "In our tests against measurement, r²SCAN bound U₂N₃ too strongly, by 0.12 to 0.15 eV per atom, though it had UN's formation energy right.", "The gap in r²SCAN is typically 20 to 30% too narrow, by our tests.", "With spin–orbit coupling a gap in r²SCAN is usually too narrow, so it needn't be nearer the real one than the gap without."], "structure": {"cell": {"a": 6.101, "b": 10.263, "c": 3.622}, "sites": [["La", "4g", 0.0622, 0.3235, 0], ["U", "2b", 0, 0, 0.5], ["N", "4g", 0.2204, 0.0434, 0], ["N", "4h", 0.1373, 0.8168, 0.5]], "relaxed_in": "r²SCAN", "starting_structure": "a calculated one from the Alexandria database"}, "values": {"filled_shells": {"La 5d": {"electrons_per_atom": 1.5, "centre_eV": -2.14, "lower_mark_eV": -6.5, "upper_mark_eV": -0.7}, "La 4f": {"electrons_per_atom": 0.2, "centre_eV": -1.53, "lower_mark_eV": -4.3, "upper_mark_eV": -0.5}, "U 6d": {"electrons_per_atom": 2.0, "centre_eV": -2.64, "lower_mark_eV": -4.8, "upper_mark_eV": -1.3}, "U 5f": {"electrons_per_atom": 2.6, "centre_eV": -1.26, "lower_mark_eV": -3.3, "upper_mark_eV": -0.4}, "N 2p": {"electrons_per_atom": 3.8, "centre_eV": -1.8, "lower_mark_eV": -3.1, "upper_mark_eV": -0.6}}, "shares_within_0.3_eV_of_the_valence_band_top_percent": {"N 2p": 65, "U 5f": 18, "La 5d": 6, "La 4f": 3, "U 6d": 1, "the rest": 7}, "shares_within_0.3_eV_of_the_conduction_band_bottom_percent": {"U 5f": 73, "La 5d": 17, "N 2p": 3, "La 4f": 3, "U 6d": 1, "the rest": 2}, "shares_of_the_highest_filled_state_percent": {"N 2p": 67, "U 5f": 20, "La 4f": 3, "La 5d": 2, "the rest": 7}, "shares_of_the_lowest_empty_state_percent": {"U 5f": 63, "La 5d": 25, "N 2p": 4, "La 4f": 4, "U 6d": 1, "the rest": 3}}, "ground_state": {"method": "r²SCAN", "program": "our DFT code", "energy_above_hull_meV_per_atom": 0, "magnetic_order": "none"}, "run_times": {"this_property": ["Our DFT code, r²SCAN single point with density of states (14 atoms, 84 k-points, 810-point k-mesh for the density of states): 46 s on 16 vCPUs (Intel Xeon)."]}}